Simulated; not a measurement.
{"formula": "Ba3YbNb2O9", "space_group": "P-3m1", "property": "relaxed structure and formation energy", "method": {"name": "r²SCAN", "program": "dft", "known_error": "On oxides and halides in our tests, it missed measured formation enthalpies by 0.07 eV per atom and volumes by 1% on average. Its competing phases and elements may have used any of our builds. Put on one zero, their energies agreed within 0.13 meV per atom in nine of ten, but about one magnetic run in fifty ended in another state."}, "notes": ["A learned potential took the relaxation's first steps, and DFT finished it. No distortion of lower symmetry was looked for, except any that an order of spins or orbitals brings, so the crystal may be unstable against one.", "The values with spin–orbit coupling rest on a further run, with no atom moved and the spins started along c. All the others leave it out.", "The hull is built from a list of measured and predicted phases of these elements, in the same method. Most of those were relaxed by a learned potential and then loosely by DFT, which in a few left the potential's cell as it was.", "In our tests the cohesive energies of 22 transition metals missed by 0.4 eV per atom on average, and a compound carries its elements' errors in proportion.", "The states at the Fermi level are averaged over about 0.1 eV.", "A label such as Ba1 counts that element's sites, in the structure's order.", "The formation energy is relative to bcc Ba, fcc Yb, bcc Nb and O₂ molecules.", "Our list of phases has no other structure of this formula, so none was compared.", "r²SCAN binds trivalent Yb too weakly, by about 0.6 eV for each Yb atom beyond its usual error, and divalent YbCl₂ by 0.4, in our tests against measurement. It also puts Yb's filled 4f levels too high, which narrows the gap of a compound of divalent Yb or closes it.", "r²SCAN can give a metal moments that are too large, or that the real one lacks, and can choose the wrong order."], "caution": "Some of these results are doubtful; see the notes after them.", "values": {"formation_energy_eV_per_atom": -3.262, "energy_above_hull_meV_per_atom": 0, "cohesive_energy_eV_per_atom": 6.37, "band_gap_eV": 0.0, "states_at_fermi_level_per_eV_per_atom": 0.41, "unenhanced_sommerfeld_coefficient_mJ_per_K2_per_mol_of_atoms": 0.97, "density_g_per_cm3": 6.91, "volume_Å3_per_atom": 14.65, "magnetic_order": "ferrimagnetic", "kind_of_order_is_decided_in_this_method": false, "net_moment_μB_per_formula_unit": 0.07, "formation_energy_with_spin_orbit_eV_per_atom": -3.267, "band_gap_with_spin_orbit_eV": 0.0, "states_at_fermi_level_with_spin_orbit_per_eV_per_atom": 0.44, "dimensions_of_bonding": 3, "is_polar": false, "nearest_neighbours_Å": {"Nb–O": 1.94, "Yb–O": 2.24, "Ba–O": 2.92}, "neighbours": {"Ba1": "12 O (6 at 2.92 and 6 at 2.96 Å) [BaO₁₂ cuboctahedron]", "Ba2": "12 O (3 at 2.94, 6 at 2.96 and 3 at 3.03 Å) [BaO₁₂ cuboctahedron]", "Yb": "6 O at 2.24 Å [YbO₆ octahedron]", "Nb": "6 O (3 at 1.94 and 3 at 2.10 Å) [NbO₆ octahedron]", "O1": "2 Nb at 2.10 Å (180° apart) and 4 Ba (2 at 2.94 and 2 at 2.96 Å)", "O2": "1 Nb at 1.94 Å, 1 Yb at 2.24 Å and 4 Ba (1 at 2.92, 2 at 2.96 and 1 at 3.03 Å)"}, "shortest_distances_of_other_pairs_Å": {"Ba–Nb": 3.61, "Ba–Yb": 3.63}, "lowest_mixture_of_other_formulas": [{"formula": "Ba2YbNbO6", "space_group": "Fm-3m", "share_of_atoms": 0.667, "formation_energy_eV_per_atom": -3.303, "structure_is_from": "the Materials Project"}, {"formula": "BaNbO3", "space_group": "Pm-3m", "share_of_atoms": 0.333, "formation_energy_eV_per_atom": -3.116, "structure_is_from": "the Materials Project"}], "energy_above_that_mixture_meV_per_atom": -22}, "structure": {"cell": {"a": 5.91, "c": 7.263}, "sites": [["Ba", "1a", 0, 0, 0], ["Ba", "2d", "1/3", "2/3", 0.3292], ["Yb", "1b", 0, 0, 0.5], ["Nb", "2d", "1/3", "2/3", 0.8324], ["O", "3e", 0.5, 0, 0], ["O", "6i", 0.1758, 0.8242, 0.683]], "relaxed_in": "r²SCAN", "before_relaxation": {"source": "a guess, made by putting other elements into another crystal's structure, and relaxing or resizing it with learned potentials", "space_group": "P-3m1", "cell": {"a": 5.921, "c": 7.296}, "sites": [["Ba", "1a", 0, 0, 0], ["Ba", "2d", "1/3", "2/3", 0.3294], ["Yb", "1b", 0, 0, 0.5], ["Nb", "2d", "1/3", "2/3", 0.8321], ["O", "3e", 0.5, 0, 0], ["O", "6i", 0.1745, 0.8255, 0.6812]]}}, "notes_on_the_results": {"notes": ["Another order lies about as low in the rougher runs, and the net moment is small, so the kind of order isn't decided.", "Through its 12 O, Ba1 shares faces with 6 Ba, 2 Yb and 6 Nb, and corners with 12 Ba. Through its 12 O, Ba2 shares faces with 6 Ba, 3 Yb and 5 Nb, and corners with 12 Ba. Through its 6 O, Yb shares faces with 8 Ba, and corners with 6 Nb. Through its 6 O, Nb shares faces with 8 Ba, and corners with 3 Yb and 3 Nb (Nb–O–Nb 180°).", "The relaxed crystal is itself among the listed phases, one built by analogy with a form of Ba₃CaNb₂O₉.", "With an open 4f shell on Yb, the crystal may really have a gap: in our tests r²SCAN left none in NaYbS₂, to which HSE06 gave 2.2 eV."]}, "run_times": {"relaxation_and_ground_state": ["The learned potential PET-MAD, first guess at the structure, which DFT may not use (15 atoms): 10 s on 4 vCPUs (Intel Xeon).", "r²SCAN single point (15 atoms, 4×4×4 k-mesh, spin-polarised): 4.5 min on 4 vCPUs (Intel Xeon).", "r²SCAN relaxation, 2 runs (15 atoms, 240 k-points): 17 s (6 steps) and 19 s (spin-polarised, 7 steps) on 16 vCPUs.", "r²SCAN single point, 10 runs (15 atoms, light settings): from 13 s (100 k-points) to 51 s (72 k-points, spin-polarised) on 4 vCPUs (Intel Xeon), summing to 5.5 min.", "r²SCAN single point, 10 runs: from 11 s (15 atoms, 576 k-points) to 52 s (30 atoms, 288 k-points, spin-polarised) on 16 vCPUs, summing to 4.7 min.", "r²SCAN single point with band energies, 2 runs (15 atoms, 576 k-points, spin-polarised): 16 s (bands at 21 k-points) and 43 s (bands at 117 k-points) on 16 vCPUs (Intel Xeon).", "r²SCAN single point with density of states (15 atoms, 100 k-points, 800-point k-mesh for the density of states, spin-polarised): 17 s on 16 vCPUs (AMD EPYC).", "r²SCAN+SOC single point with density of states (15 atoms, 100 k-points, 800-point k-mesh for the density of states): 46 s on 16 vCPUs (AMD EPYC).", "Together these used 2.6 vCPU-hours."]}}